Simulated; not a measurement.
{"formula": "MgAg2Al", "space_group": "P4/mmm", "property": "electric field gradients and quadrupole couplings", "method": {"name": "r²SCAN", "program": "dft", "known_error": "In our tests on 74 crystals, 83 quadrupole couplings of various elements lay typically 10% from the measured ones, and within 25% four times in five, though small ones can be far off."}, "notes": ["The gradients are for atoms at rest. Vzz is the tensor's principal value of largest size. A coupling is the size of eQVzz/h, for the isotope's tabulated quadrupole moment Q (Stone, IAEA, INDC(NDS)-0833, 2021)."], "caution": "Some of these results are doubtful; see the notes after them.", "structure": {"cell": {"a": 3.197, "c": 6.641}, "sites": [["Mg", "1a", 0, 0, 0], ["Ag", "2h", 0.5, 0.5, 0.266], ["Al", "1b", 0, 0, 0.5]], "relaxed_in": "r²SCAN", "starting_structure": "a calculated one from the Open Quantum Materials Database"}, "values": {"sites": {"Mg": {"Vzz_1e21_V_per_m2": 0.29, "asymmetry": 0.0, "isotope": "25Mg", "quadrupole_coupling_size_MHz": 1.39, "highest_NQR_line_MHz": 0.417}, "Ag": {"Vzz_1e21_V_per_m2": -0.04}, "Al": {"Vzz_1e21_V_per_m2": -0.43, "asymmetry": 0.0, "Vzz_axis": "along c", "isotope": "27Al", "quadrupole_coupling_size_MHz": 1.52, "highest_NQR_line_MHz": 0.455}}}, "ground_state": {"method": "r²SCAN", "program": "dft", "energy_above_hull_meV_per_atom": 36, "magnetic_order": "none"}, "notes_on_the_results": {"notes": ["By Löwdin's projections, Al's p orbital along the axis of Vzz holds 1.09 electrons, and the two across it 0.87 each on average. These counts move charge from anions to cations, so they compare only between sites with like neighbours, and to about 0.03 electron. In our tests such counts followed large changes of a gradient, but not always those of about 10%.", "At Mg and Ag, a coarser mesh of k-points may change the gradient by up to a quarter, or by 0.04 × 10²¹ V/m² where it is small.", "At Ag the asymmetry comes out as 0.00. Only Vzz is given as a value, and it shows only that the gradient is near zero, since in a metal so small a one may be mostly the k-mesh's noise.", "The remaining notes are on the crystal's structure and ground state.", "The crystal lies 36 meV per atom above another structure of this formula, one from the Materials Project in space group Fm-3m."]}, "run_times": {"this_property": ["r²SCAN single point with electric field gradients (4 atoms, 14,872 k-points): 18 s on 16 vCPUs (Intel Xeon).", "r²SCAN single point with electric field gradients (4 atoms, 5,776 k-points): 26 s on 4 vCPUs (Intel Xeon).", "r²SCAN single point (4 atoms, 3,072 k-points): 22 s on 4 vCPUs (Intel Xeon).", "Together these used 8.0 vCPU-minutes."]}}